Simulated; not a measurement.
{"formula": "BN", "space_group": "P6_3/mmc", "property": "a dopant's or impurity's charge states, levels and formation energy", "of": {"defect": "interstitial Cl"}, "series": ["Guests between the atoms in BN (P6_3/mmc)", "Cl between the atoms in different crystals"], "results": {"r²SCAN+rVV10": {"method": {"name": "r²SCAN+rVV10 supercell at one k-point, searched from several starting structures in PBEsol, corrected for its size, and set against HSE06's band edges, with the energies of the states that are stable or nearly so from a larger supercell of 200 atoms", "program": "VASP 6.6.1 for the supercells and the alignment of the band edges, and our DFT code for the host's permittivities, gap in HSE06 and competing phases, with our own scripts for the search, the relaxations and the size correction", "known_error": "As it's run here, against 10 measured levels of interstitials (all in Si or Ge), this method was 0.08 eV off on average, or 7% of the gap (18% at worst), where guessing mid-gap is 27% off. Any that it didn't find in the gap (2) count as at its edge. That passed our mark. The tests of the method as it's run here weren't blind: the calculation, and our rules for which values count, were refined after results on those cases had been seen, though nothing was fitted to them. Formation energies were checked only for 8 interstitial 3d metals in Si, and were 0.43 eV (16%) from measured ones on average, and mostly too low.", "formation_energies": "They are VASP's, all raised by 0.06 eV, which is our DFT code's difference from it on single points at a charge of −1, each with its own elements. That is because VASP's PAW files here are lighter."}, "values": {"host_band_gap_in_HSE06_eV": 5.51, "stable_charges": [1, 0, -1], "transition_levels": [{"charges": "+1/0", "above_valence_band_eV": 1.17, "below_conduction_band_eV": 4.34}, {"charges": "0/-1", "above_valence_band_eV": 1.93, "below_conduction_band_eV": 3.58}], "formation_energy_with_fermi_level_at_valence_band_top_eV": {"+1": 3.17, "0": 4.34, "-1": 6.27}, "formation_energy_with_fermi_level_in_mid_gap_eV": 3.51, "growth_for_these_energies": {"favours_the_defect": "most", "chemical_potentials_from_elements_at_0_K_eV": {"Cl": -1.2}, "in_equilibrium_with": ["Cl₂ gas at 1000 K and 1 bar"]}, "unpaired_electrons": {"+1": 0, "0": 1, "-1": 0}}, "bader_charges": {"method": "Bader's partition of r²SCAN+rVV10's density in our DFT code, on VASP's structures and spins, in units of e. They are usually much smaller than formal charges.", "by_the_cell's_charge": {"+1": {"guest": -0.02, "nearest_neighbours": [{"element": "B", "count": 2, "mean_charge": 2.3, "in_the_perfect_crystal": 2.31}, {"element": "N", "count": 2, "mean_charge": -1.97, "in_the_perfect_crystal": -2.31}]}, "0": {"guest": -0.39, "nearest_neighbours": [{"element": "B", "count": 4, "mean_charge": 2.3, "in_the_perfect_crystal": 2.31}, {"element": "N", "count": 3, "mean_charge": -2.2, "in_the_perfect_crystal": -2.31}]}, "−1": {"guest": -0.75, "nearest_neighbours": [{"element": "B", "count": 1, "mean_charge": 2.27, "in_the_perfect_crystal": 2.31}]}}}, "second_code": {"method": "Our DFT code repeated the stable states in r²SCAN+rVV10 as single points on VASP's structures and spins, with its own PAW files and its own energies of the elements. It then searched each for a lower electronic state, with the spin free and the atoms held. The structures, the band edges, any change in a larger supercell and any hydrogen-like estimate are taken from the first calculation, so those aren't checked.", "levels_above_valence_band": {"(+1/0)": {"VASP_eV": 1.17, "dft_eV": 1.21, "difference_as_percent_of_the_gap": 0.7}, "(0/−1)": {"VASP_eV": 1.93, "dft_eV": 1.92, "difference_as_percent_of_the_gap": -0.1}}, "formation_energy_from_the_elements_in_mid_gap": {"VASP_eV": 2.25, "dft_eV": 2.31, "difference_as_percent": 2.8}, "search_by_charge": {"+1": "It found no state more than 0.05 eV lower.", "0": "It found no state more than 0.05 eV lower.", "−1": "It found no state more than 0.05 eV lower."}}, "g0w0": {"method": "Our DFT code ran G₀W₀ from r²SCAN, without spin–orbit coupling, on the host's own cell, with a k-mesh of 6×6×2, and on the defect's closed shells, with the supercell's 96 sites and one k-point. A closed shell's quasiparticle gives the level with the atoms held, and our own code corrects that for the cell's size, taking its charge as a point. VASP's energy of the relaxation that follows is added where an electron leaves, and subtracted where one arrives. A level that takes several electrons at once is the mean of its steps. These levels weren't converged in the cell's size or checked against measurements, and a d or f level can depend strongly on the functional from which G₀W₀ starts.", "host's_gap_eV": 6.34, "levels": {"(+1/0)": {"r²SCAN+rVV10's_level_as_percent_of_HSE06's_gap": 21, "G₀W₀'s_level_above_its_valence_band_eV": 1.41, "as_percent_of_its_gap": 22, "steps": [{"from_charge": 1, "to_charge": 0, "G₀W₀'s_level_with_the_atoms_held_eV": 3.01, "r²SCAN+rVV10's_relaxation_energy_eV": 1.6}]}, "(0/−1)": {"r²SCAN+rVV10's_level_as_percent_of_HSE06's_gap": 35, "G₀W₀'s_level_above_its_valence_band_eV": 2.06, "as_percent_of_its_gap": 33, "steps": [{"from_charge": -1, "to_charge": 0, "G₀W₀'s_level_with_the_atoms_held_eV": 1.5, "r²SCAN+rVV10's_relaxation_energy_eV": 0.59, "change_in_a_larger_supercell_eV": -0.03}]}}}}, "HSE06": {"method": {"name": "HSE06 supercell at one k-point, with the atoms relaxed from where r²SCAN+rVV10 left them after a search in PBEsol, and corrected for its size, with r²SCAN+rVV10's changes of energy in a larger supercell of 200 atoms", "program": "Our DFT code, after the semilocal runs in VASP 6.6.1, with our own scripts for the search, the relaxations and the size correction", "known_error": "As it's run here, against 9 measured levels of interstitials (all in Si or Ge), this method was 0.13 eV off on average, or 12% of the gap (28% at worst), where guessing mid-gap is 26% off. Any that it didn't find in the gap (2) count as at its edge. That missed our pass mark, since it lacked over a fifth of the levels. It gave no value for 1 more. The tests of the method as it's run here weren't blind: the calculation, and our rules for which values count, were refined after results on those cases had been seen, though nothing was fitted to them."}, "values": {"host_band_gap_eV": 5.51, "stable_charges": [1, 0, -1], "transition_levels": [{"charges": "+1/0", "above_valence_band_eV": 1.28, "below_conduction_band_eV": 4.23}, {"charges": "0/-1", "above_valence_band_eV": 1.82, "below_conduction_band_eV": 3.7}], "capture_of_a_carrier": {"charge_before": 0, "captures": "electron", "zero_phonon_line_eV": 3.7, "relaxation_energy_eV": 1.17, "mean_phonon_energy_meV": 93, "huang_rhys_factor": 12.5, "classical_barrier_to_nonradiative_capture_eV": 1.37, "emission_peak_if_radiative_eV": 2.53, "emission_width_at_300_K_eV": 0.8}}, "second_code": {"method": "For a random sample, VASP repeated this study in HSE06 with its own PAW files, from the same structures of r²SCAN's, which it relaxed. It shares the host's gap, the step from the supercell's k-point to the valence-band top, the permittivity and r²SCAN's changes in a larger supercell. It tried only the spins that r²SCAN had, and made no search for a lower state.", "levels_above_valence_band": {"(+1/0)": {"dft_eV": 1.28, "VASP_eV": 1.28, "difference_as_percent_of_the_gap": -0.1}, "(0/−1)": {"dft_eV": 1.82, "VASP_eV": 1.82, "difference_as_percent_of_the_gap": 0.0}}, "formation_energy_from_the_elements_in_mid_gap": {"dft_eV": 2.99, "VASP_eV": 2.93, "difference_as_percent": -1.8}}}, "DD-RSH-CAM": {"method": {"name": "DD-RSH-CAM supercell at one k-point, with the atoms relaxed from where r²SCAN+rVV10 left them after a search in PBEsol, and corrected for its size, with r²SCAN+rVV10's changes of energy in a larger supercell of 200 atoms", "program": "Our DFT code, after the semilocal runs in VASP 6.6.1, with our own scripts for the search, the relaxations and the size correction", "known_error": "As it's run here, against 9 measured levels of interstitials (all in Si or Ge), this method was 0.23 eV off on average, or 20% of the gap (54% at worst), and mostly too high, where guessing mid-gap is 26% off. Any that it didn't find in the gap (2) count as at its edge. That missed our pass mark, since it lacked over a fifth of the levels. It gave no value for 1 more. The tests of the method as it's run here weren't blind: the calculation, and our rules for which values count, were refined after results on those cases had been seen, though nothing was fitted to them."}, "values": {"host_band_gap_eV": 6.73, "stable_charges": [1, 0, -1], "transition_levels": [{"charges": "+1/0", "above_valence_band_eV": 1.94, "below_conduction_band_eV": 4.79}, {"charges": "0/-1", "above_valence_band_eV": 2.51, "below_conduction_band_eV": 4.22}]}, "second_code": {"method": "For a random sample, VASP repeated this study in DD-RSH-CAM with its own PAW files, from the same structures of r²SCAN's, which it relaxed. It shares the host's gap, the step from the supercell's k-point to the valence-band top, the permittivity and r²SCAN's changes in a larger supercell. It tried only the spins that r²SCAN had, and made no search for a lower state.", "levels_above_valence_band": {"(+1/0)": {"dft_eV": 1.94, "VASP_eV": 1.92, "difference_as_percent_of_the_gap": -0.2}, "(0/−1)": {"dft_eV": 2.51, "VASP_eV": 2.51, "difference_as_percent_of_the_gap": 0.0}}}}}, "formation_energy_from_the_elements_in_mid_gap": {"about": "The guest comes from its element at 0 K, and any atom that it replaces returns to its own, so no compound limits their chemical potentials. The Fermi level is in the middle of HSE06's gap, and each method has its own lowest charge there. The elements have r²SCAN's structures and magnetic orders in each method, but for weak moments and moves worth under 0.05 eV, and any change that r²SCAN found in a larger supercell is added in each. Unless it's noted otherwise, the r²SCAN and rev-vdW-DF2 values are VASP's, shifted by our DFT code's difference from it on single points in r²SCAN. The HSE06 value comes from the same code and supercells as its levels, with no dispersion forces. The rev-vdW-DF2 value comes from single points in VASP on r²SCAN's structures and spins, at each charge within 0.5 eV of the lowest in r²SCAN. HSE06's and rev-vdW-DF2's formation energies haven't been checked against measurements.", "r²SCAN+rVV10": {"program": "VASP, shifted towards our DFT code", "charge": -1, "energy_eV": 2.31}, "HSE06": {"program": "our DFT code", "charge": -1, "energy_eV": 2.99, "by_charge_with_fermi_level_at_valence_band_top_eV": {"+1": 2.65, "0": 3.93, "−1": 5.75}}, "rev-vdW-DF2": {"program": "VASP, shifted towards our DFT code", "charge": -1, "energy_eV": 2.08}, "agreement": {"on_the_sign": "they agree", "spread_eV": 0.91, "spread_as_percent_of_the_mean_size": 37}}, "explaining_quantities": {"about": "These are for the first supercell, and the charges that came out stable, except those whose energy is only an estimate. Each functional relaxes from the last one's structure, and stops once it's predicted to gain under 8 meV more (16 in r²SCAN, after its first step), so distances may be a few hundredths of an Å off its own minimum, or still the last one's. One k-point can split bonds that should be equal, by as much as 6% for a soft centre in a narrow gap, and so a splitting of that size doesn't show a real distortion. A guest's move off its site may be false too. Orbitals are Kohn–Sham ones at the supercell's one k-point, which misses the band edges, and count from that functional's own valence-band top with no correction for the cell's charge, so they aren't transition levels. The nearest atoms needn't all be bonded.", "host_band_edges_on_r²SCAN+rVV10's_structure_with_the_mean_potentials_aligned": {"r²SCAN+rVV10": {"valence_band_top_eV": 0.0, "conduction_band_bottom_eV": 4.76}, "HSE06": {"valence_band_top_eV": -0.55, "conduction_band_bottom_eV": 4.96}}, "host_static_permittivity_in_r²SCAN_principal_values": [3.2, 6.3, 6.3], "r²SCAN+rVV10": {"moments_and_shares": "within VASP's atomic spheres", "by_charge": {"+1": {"nearest_atoms_Å": {"N": [2.08, 2.11], "B": [2.29, 2.31]}, "largest_move_of_a_host_atom_Å": 0.53, "the_cell's_moment_μB": 0, "highest_filled_orbital": {"eV": -0.12, "percent_on_the_guest": 1}, "lowest_empty_orbital": {"eV": 2.0, "percent_on_the_guest": 49}}, "0": {"nearest_atoms_Å": {"B": [2.21, 2.49, 2.5, 2.53], "N": [2.3, 2.66, 2.67, 2.71]}, "largest_move_of_a_host_atom_Å": 0.73, "the_cell's_moment_μB": 1, "moment_on_the_guest_μB": 0.36, "highest_filled_orbital": {"eV": 0.42, "percent_on_the_guest": 38}, "lowest_empty_orbital": {"eV": 1.54, "percent_on_the_guest": 44}}, "-1": {"nearest_atoms_Å": {"B": [1.9, 2.61, 2.61], "N": [2.52]}, "largest_move_of_a_host_atom_Å": 0.82, "the_cell's_moment_μB": 0, "highest_filled_orbital": {"eV": 0.83, "percent_on_the_guest": 29}, "lowest_empty_orbital": {"eV": 5.12, "percent_on_the_guest": 0}}}}, "HSE06": {"moments_and_shares": "Hirshfeld's and Voronoi's, in our DFT code", "by_charge": {"+1": {"nearest_atoms_Å": {"N": [2.04, 2.07], "B": [2.26, 2.26]}, "largest_move_of_a_host_atom_Å": 0.49, "the_cell's_moment_μB": 0, "highest_filled_orbital": {"eV": -0.12, "percent_on_the_guest": 0}, "lowest_empty_orbital": {"eV": 3.21, "percent_on_the_guest": 40}}, "0": {"nearest_atoms_Å": {"B": [2.23, 2.44, 2.44, 2.48], "N": [2.24, 2.65, 2.66, 2.7]}, "largest_move_of_a_host_atom_Å": 0.69, "the_cell's_moment_μB": 1, "moment_on_the_guest_μB": 0.4, "highest_filled_orbital": {"eV": 0.51, "percent_on_the_guest": 32}, "lowest_empty_orbital": {"eV": 2.58, "percent_on_the_guest": 37}}, "-1": {"nearest_atoms_Å": {"B": [1.87, 2.57, 2.57], "N": [2.48]}, "largest_move_of_a_host_atom_Å": 0.78, "the_cell's_moment_μB": 0, "highest_filled_orbital": {"eV": 0.87, "percent_on_the_guest": 21}, "lowest_empty_orbital": {"eV": 5.9, "percent_on_the_guest": 0}}}}, "DD-RSH-CAM": {"moments_and_shares": "Hirshfeld's and Voronoi's, in our DFT code", "by_charge": {"+1": {"nearest_atoms_Å": {"N": [2.0, 2.06], "B": [2.23, 2.26]}, "largest_move_of_a_host_atom_Å": 0.47, "the_cell's_moment_μB": 0, "highest_filled_orbital": {"eV": -0.13, "percent_on_the_guest": 0}, "lowest_empty_orbital": {"eV": 4.71, "percent_on_the_guest": 39}}, "0": {"nearest_atoms_Å": {"N": [2.23, 2.67, 2.68, 2.72], "B": [2.24, 2.41, 2.42, 2.46]}, "largest_move_of_a_host_atom_Å": 0.71, "the_cell's_moment_μB": 1, "moment_on_the_guest_μB": 0.4, "highest_filled_orbital": {"eV": 0.37, "percent_on_the_guest": 31}, "lowest_empty_orbital": {"eV": 3.9, "percent_on_the_guest": 36}}, "-1": {"nearest_atoms_Å": {"B": [1.87, 2.55, 2.56], "N": [2.45]}, "largest_move_of_a_host_atom_Å": 0.78, "the_cell's_moment_μB": 0, "highest_filled_orbital": {"eV": 0.89, "percent_on_the_guest": 21}, "lowest_empty_orbital": {"eV": 7.12, "percent_on_the_guest": 0}}}}}, "structure": {"host": {"relaxed_in": "r²SCAN+rVV10", "relaxed_by": "our DFT code", "cell": {"a": 2.501, "c": 6.529}, "sites": [["B", "2c", "1/3", "2/3", 0.25], ["N", "2d", "1/3", "2/3", 0.75]], "starting_structure": "a measured one from the Crystallography Open Database"}, "defect_in_r²SCAN+rVV10": {"supercell_vectors_Å": [[3.751, -6.497, 6.529], [-7.502, 0.0, 6.529], [-5.001, -8.662, 0.0]], "the_16_nearest_atoms_from_the_guest_by_charge_Å": {"+1": [["N", 0.6, 0.34, -1.96], ["N", -0.6, -0.35, 1.99], ["B", -0.7, -0.4, -2.14], ["B", 0.69, 0.39, 2.17], ["B", 1.9, -0.4, -1.87], ["B", 0.61, 1.84, -1.88], ["B", -1.9, 0.38, 1.9], ["B", -0.61, -1.84, 1.9], ["N", -1.92, 0.36, -2.08], ["N", -0.65, -1.84, -2.1], ["N", 1.91, -0.37, 2.11], ["N", 0.64, 1.83, 2.13], ["N", -0.64, 2.52, -1.83], ["N", 1.86, -1.82, -1.84], ["N", 0.64, -2.53, 1.85], ["N", -1.87, 1.81, 1.86]], "0": [["B", 0.01, 0.05, 2.21], ["N", 0.01, 0.06, -2.3], ["B", 1.28, -0.68, -2.03], ["B", -1.26, -0.68, -2.05], ["B", 0.01, 1.52, -2.02], ["N", -1.27, -0.68, 2.24], ["N", 1.29, -0.68, 2.24], ["N", 0.01, 1.52, 2.24], ["N", 1.26, -2.12, -1.91], ["N", -1.25, -2.12, -1.93], ["N", 2.51, 0.05, -1.86], ["N", -2.5, 0.06, -1.9], ["N", -1.24, 2.22, -1.86], ["B", 1.27, -2.11, 1.98], ["B", -1.25, -2.11, 2.01], ["B", -2.49, 0.05, 1.97]], "-1": [["B", 0.01, 0.01, 1.9], ["N", 0.01, 0.02, -2.52], ["B", 1.25, -0.69, -2.18], ["B", -1.23, -0.69, -2.2], ["B", 0.01, 1.45, -2.18], ["N", -1.29, -0.73, 2.17], ["N", 1.3, -0.73, 2.16], ["N", 0.01, 1.51, 2.16], ["B", -2.49, 0.0, 1.88], ["B", 1.27, -2.14, 1.89], ["B", -1.25, -2.14, 1.92], ["B", -1.23, 2.19, 1.9], ["B", 2.51, 0.0, 1.91], ["B", 1.25, 2.18, 1.93], ["N", -1.24, 2.18, -1.98], ["N", 2.51, 0.02, -1.99]]}}}, "notes": {"on all the methods": ["Charges from +1 to −1 were calculated, in a supercell of 96 atoms whose images lie 9.9 Å apart. There, at one mean-value k-point, away from Γ, VASP relaxed 39 defect structures with PBEsol, and then, with r²SCAN+rVV10, the best at each charge that the defect held. A relaxation stops, often at its first step in the second functional, once it is predicted to gain under 4 meV more in the first or 8 meV in the second (16 after its first step), and that gain is counted. One that runs out of steps may have up to 50 meV left. The size correction (after Kumagai and Oba) uses a static permittivity of 3.2 to 6.3 by axis. Of the structures in PBEsol, 28 began from random places, at charges of +1, 0 and −1. Where PBEsol left other forms near the best there, the lowest few were relaxed in r²SCAN+rVV10 too. Last, two in PBEsol began from the best structure of a nearby charge. That stage, with its finds carried to nearby charges, lowered the first supercell's own state by 0.08 eV at +1. Since the first supercell's size can decide between close structures, two more of them, at charges of 0 and −1, were relaxed in r²SCAN+rVV10 in a larger one too. No clearly lower state came of that.", "Each layer's mean position in its plane was held, since in a supercell one defect can make whole layers slide, as it couldn't in a large crystal.", "Only its likeliest places and some random ones were calculated, so a lower one may have been missed.", "A guest that takes a host atom's site, and leaves that atom between the others, can count as this defect too, but the search often misses such forms. The values aren't compared with those of the two as separate defects, which may cost less.", "Only the nearest neighbours are listed, so longer bonds may be left out.", "Every value leaves out spin–orbit coupling, which in r²SCAN+rVV10 hardly changes the host's gap.", "The host was relaxed with its symmetry kept. On a coarser k-mesh that both codes took, VASP's gap with the supercell's PAW files differs from our DFT code's in HSE06 by −0.008 eV (−0.1%), and in DD-RSH-CAM by −0.008 eV (−0.1%).", "DD-RSH-CAM's share of exact exchange comes from the electronic permittivity in r²SCAN, and wasn't made self-consistent. Fitted to the screening in the random-phase approximation on r²SCAN's bands, its inverse range is 1.42 Å⁻¹.", "The search can still miss a lower structure. In 91 settled defects of a random sample, twelve further random starting structures at each charge that they held lowered the least energy at some Fermi level by over 0.1 eV in 11, in r²SCAN's first supercell. The median of those falls was 0.4 eV (17% of the gap), and the largest 1.9 eV. Counting unstable charges too, 27 of 424 states fell by over 0.1 eV. This record's values include no such further random structures.", "At a charge of +1, the stage with random starts replaced the search's earlier state, for a gain of under 0.5 eV. That earlier state didn't go on to any larger supercell or hybrid, where it could be the lower. ", "To scale any error here, 0.1 eV is 1.8% of this crystal's gap in HSE06. The tests and other runs of ours that the methods' notes cite mostly used earlier builds of the programs."], "on r²SCAN+rVV10": ["Aligned by the mean electrostatic potential, HSE06's valence-band top lies 0.55 eV below r²SCAN+rVV10's, and its conduction-band bottom 0.21 eV above r²SCAN+rVV10's, whose gap is 4.76 eV with the supercell's settings. Unless it is said below, a deep level stays put while those edges move, so its depth changes by that edge's shift.", "With r²SCAN+rVV10, VASP also relaxed the states that are stable or nearly so in a larger supercell, of 200 atoms whose images lie 12.5 Å apart, and corrected them likewise. That changed their energies by −0.09 eV at +1, −0.09 eV at 0 and −0.12 eV at −1. The results include those changes, while the structures and the relaxation that follows a capture are the first cell's. Any other charge takes the change of the nearest one that was repeated. Counting from the valence-band top, the first cell alone gave (+1/0) at 1.17 eV; (0/−1) at 1.96 eV. A still larger cell might move the formation energy by up to as much again, either way.", "At a charge of −1, it has 1 B at 1.90 Å, and one N atom has moved 0.8 Å away from it. At a charge of 0, with one unpaired electron and 69% of the atoms' spin on one Cl and one N, it has 4 B at 2.21 to 2.53 Å and 3 N at 2.30 to 2.67 Å, and 4 N atoms have moved 0.5 to 0.7 Å away from it. At a charge of +1, it has 2 N at 2.08 to 2.11 Å and 2 B at 2.30 Å.", "From its element at 0 K, whatever else that would form, it costs 1.20 eV less.", "Of that relaxation, 0.14 eV is the correction for the cell's size, mostly for the ions' polarisation beyond it. The motion and its forces are only those within the cell. By the forces that set off that motion, the phonons' mean energy is 94 meV, and so the Huang–Rhys factor is 9.6. That makes the band 0.69 eV wide at half its height in the cold, and 0.71 eV at 300 K. The two states' parabolas cross 2.0 eV up, which is the classical barrier to capture without light. Any error in HSE06's gap passes into these energies. Stiff modes rule the phonons' mean energy, so the Huang–Rhys factor is a lower bound. In our tests of an earlier version of this method in GaN, emission peaks were 0.15 to 0.9 eV too low, or 4 to 26% of its gap.", "Cl₂ is taken as no richer than at 1000 K and 1 bar, and all else is at 0 K.", "The supercell's shape and volume were held, and the strain around this Cl reaches its images, so the formation energies may be too high or too low.", "HSE06 often makes so wide a gap too narrow, by a few tenths of an eV or, in the widest, by over 2 eV, so levels may lie further from one edge or both than is given, and one just inside the true gap may be missed. The edges' error also passes into the formation energies of charged states, and of those with a shallow or localised carrier.", "The chemical potentials rest on energies at 0 K in r²SCAN+rVV10, by our DFT code, of the elements, the host and any competing phases, each relaxed within its symmetry and searched for lower magnetic states in small cells. Those phases were picked from lists of known and predicted crystals by earlier calculations and learned potentials' estimates, so one may have been missed. Unmeasured cells that seem to be only the host with a little of the guest weren't counted."], "on HSE06": ["Our DFT code then relaxed the perfect cell and three of the defect's structures in HSE06, on the same lattice but without dispersion forces. The perfect cell's atoms hardly moved. The valence-band top is the perfect cell's highest level, moved by HSE06's step from its k-point to the true top, and the gap of 5.5 eV is HSE06's by our DFT code.", "At each structure's end our DFT code searched for a lower electronic state, with the net spin free. The atoms were held in that search, so it can miss a state that is lower only once they have moved. For the states that count it found none more than 0.03 eV lower.", "With r²SCAN+rVV10, VASP also relaxed the states that are stable or nearly so in a larger supercell, of 200 atoms whose images lie 12.5 Å apart, and corrected them likewise. That changed their energies by −0.09 eV at +1, −0.09 eV at 0 and −0.12 eV at −1. HSE06 wasn't run in that cell, and its energies at those charges are given the same changes. Any other charge takes the change of the nearest one that was repeated.", "As the Fermi level rises through the gap, the defect's charge goes from +1 to 0, then −1. (+1/0) lies 1.28 eV above the valence-band top and 4.23 eV below the conduction-band bottom. (0/−1) lies 1.82 eV above the valence-band top and 3.70 eV below the conduction-band bottom.", "Counting from the valence-band top, the study from r²SCAN+rVV10's energies, in the same gap, has (+1/0) at 1.17 eV; (0/−1) at 1.93 eV.", "At a charge of −1, it has 1 B at 1.87 Å, and one N atom has moved 0.8 Å away from it. At a charge of 0, with one unpaired electron and 71% of the atoms' spin on one Cl and one N, it has 4 B at 2.23 to 2.48 Å and 4 N at 2.24 to 2.70 Å. At a charge of +1, it has 2 N at 2.04 to 2.07 Å and 2 B at 2.26 Å.", "The defect's own relaxation in HSE06 gained 0.05 eV at +1, 0.04 eV at 0 and 0.03 eV at −1.", "At a charge of 0 the defect can capture an electron from the conduction-band bottom, which frees 3.70 eV. The atoms then move, by 1.4 amu^½ Å in mass-weighted distance, and give 1.17 eV to phonons, so the emission peaks at 2.53 eV. Of that relaxation, 0.15 eV is the correction for the cell's size, mostly for the ions' polarisation beyond it. The motion and its forces are only those within the cell. By the forces that set off that motion, the phonons' mean energy is 93 meV, and so the Huang–Rhys factor is 13. That makes the band 0.78 eV wide at half its height in the cold, and 0.80 eV at 300 K. The two states' parabolas cross 1.4 eV up, which is the classical barrier to capture without light. Any error in HSE06's gap passes into these energies. Stiff modes rule the phonons' mean energy, so the Huang–Rhys factor is a lower bound. This hybrid's light, as it's calculated here, wasn't checked against measurement.", "HSE06 often makes so wide a gap too narrow, by a few tenths of an eV or, in the widest, by over 2 eV, so levels may lie further from one edge or both than is given, and one just inside the true gap may be missed.", "The search can miss holes that are trapped on separate anions, and the hybrid was given a further start for them only where its notes say so, on one choice of atoms. So a state with several holes may lie lower than any here, by some tenths of an eV or more, which would move or add levels on the valence band's side."], "on DD-RSH-CAM": ["Our DFT code then relaxed the perfect cell and three of the defect's structures in DD-RSH-CAM, on the same lattice but without dispersion forces. The perfect cell's atoms hardly moved. The valence-band top is the perfect cell's highest level, moved by DD-RSH-CAM's step from its k-point to the true top, and the gap of 6.7 eV is DD-RSH-CAM's by our DFT code. DD-RSH-CAM's share of exact exchange falls from 100% at short range to 26% at long range, which is the inverse of the crystal's electronic permittivity, and is half way between at 0.3 Å.", "At each structure's end our DFT code searched for a lower electronic state, with the net spin free. The atoms were held in that search, so it can miss a state that is lower only once they have moved. For the states that count it found none more than 0.03 eV lower.", "With r²SCAN+rVV10, VASP also relaxed the states that are stable or nearly so in a larger supercell, of 200 atoms whose images lie 12.5 Å apart, and corrected them likewise. That changed their energies by −0.09 eV at +1, −0.09 eV at 0 and −0.12 eV at −1. DD-RSH-CAM wasn't run in that cell, and its energies at those charges are given the same changes. Any other charge takes the change of the nearest one that was repeated.", "Counting from the valence-band top, the study from r²SCAN+rVV10's energies, in HSE06's gap of 5.5 eV, has (+1/0) at 1.17 eV; (0/−1) at 1.93 eV.", "At a charge of −1, it has 1 B at 1.87 Å, and one N atom has moved 0.8 Å away from it. At a charge of +1, it has 2 N at 2.00 to 2.06 Å and 2 B at 2.24 Å.", "The defect's own relaxation in DD-RSH-CAM gained 0.10 eV at +1, 0.09 eV at 0 and 0.07 eV at −1.", "Of that relaxation, 0.15 eV is the correction for the cell's size, mostly for the ions' polarisation beyond it. The motion and its forces are only those within the cell. By the forces that set off that motion, the phonons' mean energy is 95 meV, and so the Huang–Rhys factor is 13. That makes the band 0.80 eV wide at half its height in the cold, and 0.82 eV at 300 K. The two states' parabolas cross 1.9 eV up, which is the classical barrier to capture without light. Any error in DD-RSH-CAM's gap passes into these energies. Stiff modes rule the phonons' mean energy, so the Huang–Rhys factor is a lower bound. This hybrid's light, as it's calculated here, wasn't checked against measurement.", "The search can miss holes that are trapped on separate anions, and the hybrid was given a further start for them only where its notes say so, on one choice of atoms. So a state with several holes may lie lower than any here, by some tenths of an eV or more, which would move or add levels on the valence band's side."]}, "run_times": ["HSE06 single point, with a search for lower states, in our DFT code (96 atoms): 127 s on 8 vCPUs (AMD EPYC).", "HSE06 relaxation, with a search for lower states, in our DFT code (96 atoms): 59 s on 8 vCPUs (AMD EPYC).", "HSE06 band edges of the host in our DFT code (4 atoms): 4 s on 16 vCPUs (AMD EPYC).", "HSE06 relaxation, with a search for lower states, in our DFT code, 3 runs (97 atoms): 16 to 21 s each on one H200.", "DD-RSH-CAM single point, with a search for lower states, in our DFT code (96 atoms): 214 s on 8 vCPUs (AMD EPYC).", "DD-RSH-CAM relaxation, with a search for lower states, in our DFT code (96 atoms): 92 s on 8 vCPUs (AMD EPYC).", "DD-RSH-CAM band edges of the host in our DFT code (4 atoms): 5 s on 16 vCPUs (AMD EPYC).", "DD-RSH-CAM relaxation, with a search for lower states, in our DFT code, 3 runs (97 atoms): 19 to 29 s each on one H200.", "HSE06 single point, with a search for lower states, in our DFT code (97 atoms): 16 s on one H200.", "DD-RSH-CAM single point, with a search for lower states, in our DFT code (97 atoms): 14 s on one H200.", "HSE06 single point of a reference in our DFT code (2 atoms): 6 s on 8 vCPUs (AMD EPYC).", "r²SCAN+rVV10 single point, with a search for lower states, in our DFT code, 4 runs (96 to 97 atoms): 48 to 60 s each on 8 vCPUs (AMD EPYC, Intel Xeon).", "r²SCAN+rVV10 single point of a reference in our DFT code (2 atoms): 9 s on 8 vCPUs (Intel Xeon).", "G₀W₀ of the host in our DFT code (4 atoms): 4 s on 32 vCPUs (AMD EPYC).", "G₀W₀ of a doped supercell in our DFT code, 2 runs (97 atoms): 68 to 147 s each on 16 vCPUs (AMD EPYC)."]}